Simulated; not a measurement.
{"material": "amorphous HfO₂ on GaAs", "family": "amorphous insulators on silicon, germanium and other cubic channels", "design": {"channel": "GaAs", "host": "Hf", "guest": null, "share": 0.3, "nitrogen": 0}, "what": "one periodic stack of amorphous HfO₂ and GaAs(001), with two interfaces", "formula": "Ga48Hf42As40O96", "method": "A stack is periodic, with two abrupt interfaces on GaAs(001), and has no native oxide, interlayer, hydrogen or fixed charge. Both of the channel's faces end in Ga. The insulator has just enough extra anions to take the electrons of the faces' cut bonds. The insulator was melted and quenched between the faces by the learned potential PET-MAD, with every mass set to 25 u, under restraints that keep the channel whole, its back bonds free of anions, the anions apart and the film unpolarised. Then r²SCAN relaxed it for up to about eight steps at one k-point, with the channel's inner planes held, and lined up the two sides by the potentials at their atoms. The insulator's edges are medians over 6 cells of the glass alone, which PET-MAD quenched and r²SCAN relaxed. They are from PBE0 with 1/ε∞ of exact exchange, in one snapshot of PET-MAD's zero-point and 300 K vibrations. The channel's edges are HSE06's at r²SCAN's lattice, with the valence edge raised as spin–orbit coupling raises r²SCAN's. The code is our DFT code, but for the channel's lattice and spin–orbit shift and the glass's ε∞, which are VASP's.", "check_against_measurements": {"summary": "This method failed its check, against internal photoemission from one group on 12 channels and photoemission from seven groups on silicon. Between channels, a change in the insulator's conduction edge over the channel's valence edge was 0.68 eV off (root mean square), where 0.5 was allowed and predicting no change gives 0.70. A change of insulator was 0.69 eV off for electrons, against 0.64, and 0.87 for holes, against 0.92. Without silica, both were about twice as far off as predicting no change. Against internal photoemission, the conduction edges of insulators other than silica lay 0.5 eV too low on silicon, on average, and 0.5 eV too high on germanium. Barriers for holes were 0.7 eV too high on average, and Al₂O₃'s and HfO₂'s on silicon 0.9 to 2.3 eV too high. Nine of the alloy channels weren't compared, SiGe among them. The channel's gap, which the barrier for electrons subtracts, is unchecked, as are the density, the permittivity and the bonds.", "properties": {}}, "caveats": ["The potential feels no long-range field, and it sets where the ions near the interface end up, and so the interface's dipole. Melting eight pairs again in r²SCAN moved their mean barriers by up to 0.7 eV, and the standard errors leave that out.", "A stack has a gap if r²SCAN gives it over 0.3 eV at its one k-point. The others are averaged in, and the mean is unsound if they are the majority.", "By our own rule, a cell is partly crystallised if its cations' strongest Bragg peak is over half a perfect crystal's. Glassy ones have 0.15 to 0.4 of it, and some lie between.", "The hybrid's gaps of these glasses can miss those of real films by about 2 eV either way. Silica's is 9.9 eV against a measured 8.9 (Afanas'ev and Stesmans, 2000)."], "this_stack": {"electron_barrier_ev": 2.274, "hole_barrier_ev": 2.728, "r2scan_gap_at_one_k_point_ev": 1.659}, "mean_of_all_stacks": {"electron_barrier_ev": 2.2, "hole_barrier_ev": 2.8, "percent_with_a_gap": 100.0}, "partly_crystallised": false, "strongest_bragg_peak_of_the_cations": 0.288, "mean_atom_of_the_channel_faces": {"bonds_to_insulator_anions": 2.0, "bonds_to_insulator_cations": 0.0, "bonds_along_the_face": 0.0, "share_with_under_four_bonds": 0.125}, "largest_force_left_ev_angstrom": 0.053, "quench_ps": 13.8, "structure_from_learned_potential": {"lattice_angstrom": [[11.336, 0.0, 0.0], [0.0, 11.336, 0.0], [0.0, 0.0, 29.808]], "sites_fractional": [["Ga", 0.9697, 0.9948, 0.4855], ["Ga", 0.2788, 0.2538, 0.4772], ["Ga", 0.971, 0.4672, 0.4849], ["Ga", 0.2621, 0.7653, 0.4668], ["Ga", 0.5374, 0.0128, 0.4721], ["Ga", 0.7532, 0.2549, 0.4818], ["Ga", 0.4734, 0.457, 0.4746], ["Ga", 0.7833, 0.77, 0.4794], ["As", 0.1292, 0.3747, 0.4325], ["As", 0.3808, 0.1152, 0.4287], ["As", 0.1086, 0.88, 0.4328], ["As", 0.3704, 0.6121, 0.4285], ["As", 0.624, 0.3676, 0.4272], ["As", 0.8781, 0.132, 0.4305], ["As", 0.6333, 0.8632, 0.4279], ["As", 0.8841, 0.6231, 0.4301], ["Ga", 0.0056, 0.2525, 0.3821], ["Ga", 0.2456, 0.9985, 0.382], ["Ga", 0.9979, 0.7481, 0.3807], ["Ga", 0.2418, 0.4957, 0.38], ["Ga", 0.4988, 0.2466, 0.3799], ["Ga", 0.7533, 0.0018, 0.3816], ["Ga", 0.499, 0.7457, 0.3808], ["Ga", 0.7494, 0.5039, 0.3824], ["As", 0.125, 0.125, 0.3328], ["As", 0.375, 0.375, 0.3328], ["As", 0.125, 0.625, 0.3328], ["As", 0.375, 0.875, 0.3328], ["As", 0.625, 0.125, 0.3328], ["As", 0.875, 0.375, 0.3328], ["As", 0.625, 0.625, 0.3328], ["As", 0.875, 0.875, 0.3328], ["Ga", 0.0, 0.0, 0.2852], ["Ga", 0.25, 0.25, 0.2852], ["Ga", 0.0, 0.5, 0.2852], ["Ga", 0.25, 0.75, 0.2852], ["Ga", 0.5, 0.0, 0.2852], ["Ga", 0.75, 0.25, 0.2852], ["Ga", 0.5, 0.5, 0.2852], ["Ga", 0.75, 0.75, 0.2852], ["As", 0.125, 0.375, 0.2377], ["As", 0.375, 0.125, 0.2377], ["As", 0.125, 0.875, 0.2377], ["As", 0.375, 0.625, 0.2377], ["As", 0.625, 0.375, 0.2377], ["As", 0.875, 0.125, 0.2377], ["As", 0.625, 0.875, 0.2377], ["As", 0.875, 0.625, 0.2377], ["Ga", 0.0, 0.25, 0.1902], ["Ga", 0.25, 0.0, 0.1902], ["Ga", 0.0, 0.75, 0.1902], ["Ga", 0.25, 0.5, 0.1902], ["Ga", 0.5, 0.25, 0.1902], ["Ga", 0.75, 0.0, 0.1902], ["Ga", 0.5, 0.75, 0.1902], ["Ga", 0.75, 0.5, 0.1902], ["As", 0.125, 0.125, 0.1426], ["As", 0.375, 0.375, 0.1426], ["As", 0.125, 0.625, 0.1426], ["As", 0.375, 0.875, 0.1426], ["As", 0.625, 0.125, 0.1426], ["As", 0.875, 0.375, 0.1426], ["As", 0.625, 0.625, 0.1426], ["As", 0.875, 0.875, 0.1426], ["Ga", 0.0037, 0.9986, 0.0961], ["Ga", 0.2554, 0.2497, 0.0933], ["Ga", 0.9996, 0.5014, 0.0948], ["Ga", 0.2514, 0.7543, 0.0921], ["Ga", 0.4966, 0.004, 0.0898], ["Ga", 0.7467, 0.253, 0.0949], ["Ga", 0.4928, 0.5059, 0.0964], ["Ga", 0.748, 0.7543, 0.0946], ["As", 0.1288, 0.3786, 0.0457], ["As", 0.3796, 0.1413, 0.0394], ["As", 0.1312, 0.8894, 0.0448], ["As", 0.3825, 0.6297, 0.042], ["As", 0.6153, 0.382, 0.0513], ["As", 0.8814, 0.1254, 0.0487], ["As", 0.6302, 0.8745, 0.0408], ["As", 0.8808, 0.6344, 0.0489], ["Ga", 0.0355, 0.2212, 0.0032], ["Ga", 0.2408, 0.0281, 0.9916], ["Ga", 0.9871, 0.7771, 0.0025], ["Ga", 0.2636, 0.4913, 0.9978], ["Ga", 0.4901, 0.2966, 0.9913], ["Ga", 0.7789, 0.9894, 0.9985], ["Ga", 0.5468, 0.7129, 0.9931], ["Ga", 0.7513, 0.5025, 0.0093], ["O", 0.3429, 0.3864, 0.8167], ["Hf", 0.4434, 0.5858, 0.5804], ["O", 0.1733, 0.7155, 0.8155], ["Hf", 0.9625, 0.8587, 0.715], ["O", 0.4175, 0.7856, 0.7033], ["Hf", 0.613, 0.5908, 0.9019], ["O", 0.2384, 0.6554, 0.6875], ["Hf", 0.4219, 0.5985, 0.7021], ["O", 0.5797, 0.9794, 0.9049], ["O", 0.538, 0.4842, 0.7313], ["O", 0.134, 0.9051, 0.7297], ["Hf", 0.3004, 0.0923, 0.6321], ["Hf", 0.7767, 0.2891, 0.5975], ["O", 0.6365, 0.1458, 0.5899], ["Hf", 0.0763, 0.209, 0.5606], ["Hf", 0.3316, 0.1745, 0.8391], ["Hf", 0.8838, 0.373, 0.8517], ["O", 0.8087, 0.3268, 0.7911], ["O", 0.1171, 0.1268, 0.9622], ["Hf", 0.7197, 0.5563, 0.6516], ["O", 0.1079, 0.3992, 0.6793], ["O", 0.6133, 0.9403, 0.6438], ["Hf", 0.7318, 0.309, 0.7078], ["O", 0.6168, 0.5684, 0.5957], ["Hf", 0.7646, 0.0229, 0.6627], ["Hf", 0.7741, 0.2677, 0.9426], ["O", 0.7774, 0.8731, 0.7034], ["Hf", 0.751, 0.796, 0.8125], ["Hf", 0.4955, 0.23, 0.5644], ["O", 0.5855, 0.42, 0.8097], ["O", 0.9146, 0.8349, 0.7824], ["O", 0.4037, 0.2549, 0.6239], ["Hf", 0.4118, 0.8951, 0.5642], ["O", 0.7828, 0.6756, 0.5317], ["O", 0.2253, 0.2055, 0.6831], ["O", 0.6205, 0.1401, 0.4987], ["O", 0.3171, 0.0067, 0.6903], ["O", 0.9051, 0.0468, 0.898], ["O", 0.5456, 0.9578, 0.7368], ["O", 0.2024, 0.2608, 0.8802], ["Hf", 0.2345, 0.8954, 0.8394], ["O", 0.794, 0.8597, 0.8737], ["Hf", 0.9004, 0.1781, 0.7744], ["O", 0.0538, 0.1342, 0.7387], ["O", 0.8201, 0.6273, 0.795], ["O", 0.321, 0.9274, 0.778], ["O", 0.5142, 0.7311, 0.9319], ["O", 0.6234, 0.7284, 0.7596], ["Hf", 0.138, 0.4874, 0.5673], ["Hf", 0.1453, 0.6622, 0.8965], ["O", 0.4209, 0.2608, 0.8902], ["O", 0.072, 0.8276, 0.6541], ["O", 0.1898, 0.3386, 0.5998], ["O", 0.3463, 0.0179, 0.87], ["Hf", 0.6243, 0.0821, 0.775], ["O", 0.9412, 0.2833, 0.9109], ["O", 0.3921, 0.6451, 0.7709], ["O", 0.5992, 0.3079, 0.9447], ["Hf", 0.0375, 0.2279, 0.6755], ["O", 0.0422, 0.7386, 0.9465], ["O", 0.4459, 0.748, 0.5954], ["O", 0.4092, 0.3284, 0.5086], ["O", 0.5804, 0.2387, 0.7344], ["O", 0.7593, 0.4941, 0.7181], ["O", 0.4827, 0.4816, 0.8918], ["O", 0.9938, 0.8116, 0.5677], ["Hf", 0.6677, 0.5515, 0.7743], ["O", 0.2142, 0.1793, 0.5239], ["O", 0.114, 0.5397, 0.7598], ["O", 0.63, 0.35, 0.5554], ["O", 0.2047, 0.5281, 0.9418], ["Hf", 0.5994, 0.8287, 0.6928], ["O", 0.3293, 0.4324, 0.7228], ["O", 0.8182, 0.1904, 0.538], ["O", 0.2399, 0.537, 0.8621], ["Hf", 0.5773, 0.3225, 0.8694], ["O", 0.4027, 0.0747, 0.5736], ["Hf", 0.9234, 0.6613, 0.5801], ["O", 0.8239, 0.9219, 0.5022], ["O", 0.9558, 0.2573, 0.6142], ["O", 0.6814, 0.3809, 0.6487], ["Hf", 0.7298, 0.0352, 0.8803], ["O", 0.8232, 0.4749, 0.589], ["Hf", 0.2227, 0.0695, 0.7474], ["Hf", 0.0578, 0.1446, 0.8867], ["Hf", 0.9555, 0.8693, 0.9053], ["Hf", 0.7212, 0.0334, 0.547], ["O", 0.9851, 0.222, 0.8312], ["Hf", 0.9979, 0.6534, 0.798], ["Hf", 0.7012, 0.5128, 0.5389], ["O", 0.7789, 0.0734, 0.8126], ["O", 0.9109, 0.2892, 0.7154], ["Hf", 0.2859, 0.3646, 0.6595], ["O", 0.0174, 0.0436, 0.5423], ["O", 0.2816, 0.9122, 0.6154], ["O", 0.7631, 0.1123, 0.731], ["O", 0.0199, 0.5806, 0.5283], ["O", 0.6156, 0.9186, 0.8132], ["O", 0.2522, 0.7917, 0.899], ["O", 0.5314, 0.5569, 0.5183], ["Hf", 0.2615, 0.5484, 0.7961], ["O", 0.126, 0.0976, 0.6171], ["O", 0.2884, 0.554, 0.5497], ["Hf", 0.0078, 0.95, 0.6064], ["O", 0.9471, 0.0128, 0.6709], ["O", 0.0625, 0.5776, 0.6183], ["O", 0.9769, 0.6827, 0.7225], ["O", 0.7234, 0.2201, 0.8767], ["O", 0.6448, 0.6666, 0.8441], ["O", 0.7702, 0.1954, 0.6553], ["Hf", 0.4658, 0.8246, 0.7826], ["Hf", 0.2447, 0.8416, 0.6793], ["O", 0.7427, 0.0973, 0.9545], ["O", 0.8142, 0.4144, 0.4961], ["O", 0.9884, 0.5031, 0.8385], ["O", 0.8375, 0.6787, 0.6379], ["O", 0.8364, 0.3799, 0.9865], ["O", 0.993, 0.7297, 0.8639], ["O", 0.5247, 0.1909, 0.8193], ["O", 0.4097, 0.812, 0.8441], ["O", 0.3503, 0.9449, 0.9621], ["O", 0.8283, 0.9826, 0.599], ["O", 0.0455, 0.362, 0.5295], ["O", 0.8835, 0.8834, 0.9714], ["O", 0.6613, 0.5983, 0.9705], ["O", 0.5678, 0.9379, 0.5315], ["Hf", 0.3103, 0.4047, 0.9], ["O", 0.1819, 0.0744, 0.8165], ["Hf", 0.4336, 0.888, 0.909], ["O", 0.3307, 0.8461, 0.5109], ["Hf", 0.4575, 0.3425, 0.7656], ["O", 0.7327, 0.4457, 0.8871], ["O", 0.3416, 0.191, 0.7682], ["O", 0.584, 0.6551, 0.6744], ["Hf", 0.0847, 0.5749, 0.6897], ["O", 0.3607, 0.3793, 0.9683], ["O", 0.0984, 0.9608, 0.8826], ["O", 0.3875, 0.5094, 0.6397]]}, "structure_after_r2scan": {"lattice_angstrom": [[11.336, 0.0, 0.0], [0.0, 11.336, 0.0], [0.0, 0.0, 29.808]], "sites_fractional": [["Ga", 0.9677, 0.9913, 0.4861], ["Ga", 0.2748, 0.2532, 0.4776], ["Ga", 0.9673, 0.465, 0.4846], ["Ga", 0.2579, 0.761, 0.4672], ["Ga", 0.5328, 0.011, 0.4724], ["Ga", 0.7482, 0.2531, 0.482], ["Ga", 0.4687, 0.4559, 0.4744], ["Ga", 0.7798, 0.7674, 0.4796], ["As", 0.1269, 0.374, 0.4328], ["As", 0.3777, 0.1142, 0.429], ["As", 0.1063, 0.8774, 0.4328], ["As", 0.3686, 0.6113, 0.4282], ["As", 0.6206, 0.3665, 0.4274], ["As", 0.8763, 0.1303, 0.4313], ["As", 0.6313, 0.8629, 0.4282], ["As", 0.8809, 0.6217, 0.4302], ["Ga", 0.0038, 0.2506, 0.3823], ["Ga", 0.2443, 0.9964, 0.3822], ["Ga", 0.9963, 0.746, 0.3807], ["Ga", 0.2404, 0.4944, 0.38], ["Ga", 0.497, 0.2447, 0.38], ["Ga", 0.7529, 0.0009, 0.3819], ["Ga", 0.4981, 0.7453, 0.3809], ["Ga", 0.7472, 0.5019, 0.3825], ["As", 0.125, 0.125, 0.3328], ["As", 0.375, 0.375, 0.3328], ["As", 0.125, 0.625, 0.3328], ["As", 0.375, 0.875, 0.3328], ["As", 0.625, 0.125, 0.3328], ["As", 0.875, 0.375, 0.3328], ["As", 0.625, 0.625, 0.3328], ["As", 0.875, 0.875, 0.3328], ["Ga", 0.0, 0.0, 0.2852], ["Ga", 0.25, 0.25, 0.2852], ["Ga", 0.0, 0.5, 0.2852], ["Ga", 0.25, 0.75, 0.2852], ["Ga", 0.5, 0.0, 0.2852], ["Ga", 0.75, 0.25, 0.2852], ["Ga", 0.5, 0.5, 0.2852], ["Ga", 0.75, 0.75, 0.2852], ["As", 0.125, 0.375, 0.2377], ["As", 0.375, 0.125, 0.2377], ["As", 0.125, 0.875, 0.2377], ["As", 0.375, 0.625, 0.2377], ["As", 0.625, 0.375, 0.2377], ["As", 0.875, 0.125, 0.2377], ["As", 0.625, 0.875, 0.2377], ["As", 0.875, 0.625, 0.2377], ["Ga", 0.0, 0.25, 0.1902], ["Ga", 0.25, 0.0, 0.1902], ["Ga", 0.0, 0.75, 0.1902], ["Ga", 0.25, 0.5, 0.1902], ["Ga", 0.5, 0.25, 0.1902], ["Ga", 0.75, 0.0, 0.1902], ["Ga", 0.5, 0.75, 0.1902], ["Ga", 0.75, 0.5, 0.1902], ["As", 0.125, 0.125, 0.1426], ["As", 0.375, 0.375, 0.1426], ["As", 0.125, 0.625, 0.1426], ["As", 0.375, 0.875, 0.1426], ["As", 0.625, 0.125, 0.1426], ["As", 0.875, 0.375, 0.1426], ["As", 0.625, 0.625, 0.1426], ["As", 0.875, 0.875, 0.1426], ["Ga", 0.0047, 0.9974, 0.0959], ["Ga", 0.2551, 0.2489, 0.0934], ["Ga", 0.0001, 0.5003, 0.095], ["Ga", 0.252, 0.7533, 0.092], ["Ga", 0.4965, 0.0023, 0.0898], ["Ga", 0.7478, 0.2515, 0.0948], ["Ga", 0.4933, 0.505, 0.0962], ["Ga", 0.7477, 0.7538, 0.0945], ["As", 0.1264, 0.3757, 0.046], ["As", 0.3788, 0.1384, 0.0399], ["As", 0.1309, 0.8867, 0.0447], ["As", 0.3824, 0.628, 0.0421], ["As", 0.6148, 0.3783, 0.0516], ["As", 0.881, 0.1241, 0.0489], ["As", 0.6288, 0.8719, 0.0407], ["As", 0.88, 0.632, 0.0493], ["Ga", 0.0319, 0.2206, 0.0023], ["Ga", 0.2384, 0.0258, 0.9919], ["Ga", 0.9849, 0.7749, 0.0031], ["Ga", 0.2631, 0.4871, 0.9991], ["Ga", 0.4886, 0.2927, 0.9916], ["Ga", 0.7781, 0.9875, 0.9989], ["Ga", 0.5478, 0.7079, 0.9933], ["Ga", 0.7521, 0.4982, 0.01], ["O", 0.3402, 0.3836, 0.8172], ["Hf", 0.4383, 0.5825, 0.5798], ["O", 0.1712, 0.7119, 0.816], ["Hf", 0.9584, 0.855, 0.7157], ["O", 0.4131, 0.7815, 0.704], ["Hf", 0.6108, 0.5851, 0.9024], ["O", 0.2338, 0.6519, 0.6881], ["Hf", 0.4179, 0.5942, 0.7021], ["O", 0.5784, 0.9742, 0.9063], ["O", 0.5338, 0.4816, 0.7324], ["O", 0.1301, 0.901, 0.731], ["Hf", 0.2978, 0.0884, 0.6326], ["Hf", 0.7718, 0.2845, 0.5975], ["O", 0.6329, 0.142, 0.5896], ["Hf", 0.0728, 0.2069, 0.5609], ["Hf", 0.3287, 0.1692, 0.8402], ["Hf", 0.8802, 0.3663, 0.8518], ["O", 0.8049, 0.3243, 0.7912], ["O", 0.115, 0.1241, 0.963], ["Hf", 0.7142, 0.552, 0.6512], ["O", 0.1049, 0.3967, 0.6801], ["O", 0.6106, 0.9354, 0.6441], ["Hf", 0.7251, 0.3052, 0.7072], ["O", 0.6105, 0.5633, 0.5957], ["Hf", 0.7612, 0.0188, 0.6633], ["Hf", 0.7724, 0.2648, 0.9429], ["O", 0.7731, 0.869, 0.7043], ["Hf", 0.7463, 0.792, 0.8123], ["Hf", 0.4926, 0.2248, 0.563], ["O", 0.5818, 0.4155, 0.8106], ["O", 0.9114, 0.8317, 0.7831], ["O", 0.3994, 0.2522, 0.6231], ["Hf", 0.4079, 0.8919, 0.5639], ["O", 0.7784, 0.6725, 0.5321], ["O", 0.2231, 0.2029, 0.6829], ["O", 0.6138, 0.1382, 0.4995], ["O", 0.3111, 0.0035, 0.6914], ["O", 0.9021, 0.0411, 0.898], ["O", 0.542, 0.9527, 0.7373], ["O", 0.199, 0.2556, 0.8809], ["Hf", 0.2309, 0.8897, 0.8402], ["O", 0.7908, 0.8554, 0.8736], ["Hf", 0.8948, 0.176, 0.7736], ["O", 0.0502, 0.1328, 0.7387], ["O", 0.817, 0.6241, 0.7943], ["O", 0.3176, 0.9249, 0.7793], ["O", 0.513, 0.7267, 0.9325], ["O", 0.6191, 0.7239, 0.7604], ["Hf", 0.1337, 0.485, 0.5666], ["Hf", 0.1432, 0.6577, 0.8982], ["O", 0.4171, 0.257, 0.891], ["O", 0.0688, 0.8245, 0.6549], ["O", 0.1824, 0.3367, 0.6002], ["O", 0.3435, 0.013, 0.8708], ["Hf", 0.6195, 0.0778, 0.7753], ["O", 0.9392, 0.2779, 0.9111], ["O", 0.3871, 0.641, 0.7714], ["O", 0.597, 0.3038, 0.9453], ["Hf", 0.035, 0.2271, 0.6756], ["O", 0.0381, 0.7334, 0.9473], ["O", 0.4416, 0.7442, 0.5949], ["O", 0.406, 0.3269, 0.5084], ["O", 0.5762, 0.2351, 0.7354], ["O", 0.7534, 0.4893, 0.7175], ["O", 0.4793, 0.4776, 0.8927], ["O", 0.9894, 0.8081, 0.5687], ["Hf", 0.6642, 0.547, 0.775], ["O", 0.2108, 0.1768, 0.5241], ["O", 0.1108, 0.5365, 0.7602], ["O", 0.6263, 0.3459, 0.5547], ["O", 0.2042, 0.5248, 0.9433], ["Hf", 0.5954, 0.8246, 0.6932], ["O", 0.3275, 0.4262, 0.7222], ["O", 0.8142, 0.1865, 0.5375], ["O", 0.233, 0.5309, 0.8629], ["Hf", 0.5737, 0.3173, 0.8698], ["O", 0.3996, 0.0707, 0.5737], ["Hf", 0.9189, 0.6574, 0.5803], ["O", 0.8219, 0.919, 0.5022], ["O", 0.9504, 0.2534, 0.6146], ["O", 0.6751, 0.3767, 0.6482], ["Hf", 0.7272, 0.0312, 0.8805], ["O", 0.8171, 0.4713, 0.5893], ["Hf", 0.2179, 0.0666, 0.7483], ["Hf", 0.0554, 0.1386, 0.8855], ["Hf", 0.9515, 0.864, 0.9054], ["Hf", 0.7182, 0.0293, 0.5469], ["O", 0.98, 0.2162, 0.8308], ["Hf", 0.9943, 0.6487, 0.7983], ["Hf", 0.6964, 0.5094, 0.5388], ["O", 0.7732, 0.0717, 0.8128], ["O", 0.9045, 0.2852, 0.7145], ["Hf", 0.2835, 0.3608, 0.6588], ["O", 0.015, 0.0399, 0.5428], ["O", 0.28, 0.9088, 0.6162], ["O", 0.7584, 0.1075, 0.731], ["O", 0.0153, 0.5778, 0.5282], ["O", 0.6124, 0.9151, 0.8137], ["O", 0.2501, 0.7872, 0.8999], ["O", 0.528, 0.5549, 0.5179], ["Hf", 0.2568, 0.545, 0.7971], ["O", 0.123, 0.0947, 0.6175], ["O", 0.2836, 0.5512, 0.5484], ["Hf", 0.0039, 0.9476, 0.6067], ["O", 0.9427, 0.0083, 0.6712], ["O", 0.0589, 0.5735, 0.6181], ["O", 0.9741, 0.6796, 0.723], ["O", 0.7213, 0.2168, 0.8772], ["O", 0.6438, 0.6597, 0.8445], ["O", 0.7627, 0.1909, 0.6551], ["Hf", 0.4605, 0.8197, 0.783], ["Hf", 0.2404, 0.8386, 0.68], ["O", 0.7415, 0.0951, 0.955], ["O", 0.8104, 0.4123, 0.4962], ["O", 0.9819, 0.4977, 0.838], ["O", 0.8336, 0.6741, 0.6383], ["O", 0.8363, 0.3743, 0.9875], ["O", 0.9919, 0.7243, 0.8646], ["O", 0.5215, 0.185, 0.8206], ["O", 0.4074, 0.8078, 0.8448], ["O", 0.3487, 0.9427, 0.9627], ["O", 0.8242, 0.9809, 0.5992], ["O", 0.041, 0.3582, 0.5292], ["O", 0.8819, 0.8806, 0.9723], ["O", 0.6609, 0.5935, 0.9712], ["O", 0.5649, 0.934, 0.5316], ["Hf", 0.3074, 0.4007, 0.9008], ["O", 0.1767, 0.0711, 0.8177], ["Hf", 0.4318, 0.884, 0.9097], ["O", 0.3271, 0.8435, 0.5106], ["Hf", 0.4526, 0.3396, 0.7661], ["O", 0.7303, 0.44, 0.8887], ["O", 0.3378, 0.1868, 0.7693], ["O", 0.5798, 0.6511, 0.6749], ["Hf", 0.0805, 0.5723, 0.6896], ["O", 0.3584, 0.375, 0.9695], ["O", 0.0954, 0.9548, 0.8832], ["O", 0.3822, 0.5083, 0.6394]]}, "definitions": "The barrier for holes is the channel's valence edge less the insulator's, and that for electrons is the insulator's conduction edge less the channel's. By our own rule, the glass's valence edge passes over one filled level for every 20 anions, which in oxides usually puts it 0.2 to 0.7 eV under the highest, and with nitrogen can put it further. Its conduction edge passes over up to as many empty levels that are spread over fewer than ten atoms.", "run_times": ["r²SCAN and HSE06 on the channel's crystal in our DFT code (8 atoms): 46 s on 16 vCPUs (Intel Xeon).", "melt, quench and vibrations of the glass with PET-MAD, 6 runs (99 atoms): 858 to 1,550 s each on 4 vCPUs (AMD EPYC, Intel Xeon).", "r²SCAN relaxation of the glass in our DFT code, 6 runs (99 atoms): 121 to 575 s each on 16 vCPUs (AMD EPYC, Intel Xeon).", "levels of the glass in our DFT code, once with HSE06 and twice with dielectric-dependent PBE0, 6 runs (99 atoms): 457 to 883 s each on 16 vCPUs (AMD EPYC, Intel Xeon).", "melt and quench of the insulator on the channel with PET-MAD, 10 runs (226 atoms): 659 to 2,168 s each on 16 vCPUs (AMD EPYC, Intel Xeon).", "r²SCAN relaxation of the stack in our DFT code, 10 runs (226 atoms): 254 to 766 s each on 16 vCPUs (AMD EPYC, Intel Xeon)."]}